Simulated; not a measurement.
{"formula": "Al2GeBr8", "space_group": "C2/m", "property": "orbital make-up of the electronic states", "method": {"name": "r²SCAN+rVV10, with Löwdin's projections of the states", "program": "our DFT code", "known_error": "In our tests on 61 crystals, our DFT code and VASP agreed within 0.05 eV on a centre and 1 point on a share nine times in ten, but another choice of orbitals often changes a share by 10 to 60% of itself, and typically moves a centre by 0.1 eV, or by 0.3 for an early metal's d and 0.7 for a metal's p."}, "notes": ["Our DFT code projects the states on free atoms' orbitals, made orthogonal by Löwdin's method, and our own script averages over energy, so counts and shares are approximate.", "A shell's centre is the mean energy of the middle 80% of its filled states, over all its element's atoms, and its marks are the means around their 10% and 90% points. Its count includes its share of the bonds, so a formally empty shell has one too.", "Energies are from the valence-band top, and states are counted down to −17 eV. A shell may have gaps between its marks, so its centre is a mean and needn't be a level. Weight in a distant band can pull a mark far out, and the centre too.", "The shares of the highest filled and the lowest empty state are means over any states that are degenerate with them. Those within 0.3 eV can differ, since a flatter band nearby can outweigh that state.", "The rest of the states lies in shells that aren't named, such as most elements' outer s, or in no orbital, as between the atoms.", "These states are calculated without spin–orbit coupling, which would split Br 4p.", "The remaining notes are on the crystal's structure and ground state.", "The gap of a halide in r²SCAN+rVV10 is typically 25 to 35% too narrow, by our tests."], "caution": "The crystal's structure or ground state is in some doubt; see the notes after the results.", "structure": {"cell": {"a": 13.546, "b": 8.077, "c": 6.407, "beta": 94.47}, "sites": [["Al", "4i", 0.1807, 0, 0.6294], ["Ge", "2a", 0, 0, 0], ["Br", "4i", 0.1771, 0, 0.2654], ["Br", "4i", 0.3418, 0, 0.7522], ["Br", "8j", 0.0927, 0.2267, 0.7466]], "relaxed_in": "r²SCAN+rVV10", "starting_structure": "a calculated one from the Open Quantum Materials Database"}, "values": {"filled_shells": {"Al 3p": {"electrons_per_atom": 1.6, "centre_eV": null, "lower_mark_eV": null, "upper_mark_eV": -2.2}, "Ge 4s": {"electrons_per_atom": 2.0, "centre_eV": -5.9, "lower_mark_eV": -8.1, "upper_mark_eV": -0.1}, "Ge 4p": {"electrons_per_atom": 1.6, "centre_eV": null, "lower_mark_eV": null, "upper_mark_eV": -1.9}, "Br 4p": {"electrons_per_atom": 5.3, "centre_eV": -1.94, "lower_mark_eV": -4.1, "upper_mark_eV": -0.6}}, "shares_within_0.3_eV_of_the_valence_band_top_percent": {"Br 4p": 79, "Ge 4s": 20, "Al 3p": 1, "the rest": 1}, "shares_within_0.3_eV_of_the_conduction_band_bottom_percent": {"Ge 4p": 61, "Br 4p": 19, "Al 3p": 6, "the rest": 14}, "shares_of_the_highest_filled_state_percent": {"Br 4p": 76, "Ge 4s": 22, "the rest": 1}, "shares_of_the_lowest_empty_state_percent": {"Ge 4p": 59, "Br 4p": 16, "Al 3p": 14, "the rest": 11}}, "ground_state": {"method": "r²SCAN+rVV10", "program": "our DFT code", "energy_above_hull_meV_per_atom": 11, "magnetic_order": "none"}, "notes_on_the_results": {"notes": ["Part of Al 3p lies far down, among the s bands, which pull its lower mark down to −14.5 eV, and can pull its centre too, which comes out at −6.95 eV, so neither is given as a value.", "Part of Ge 4p lies far down, among the s bands, which pull its lower mark down to −12.8 eV, and can pull its centre too, which comes out at −3.93 eV, so neither is given as a value.", "The remaining notes are on the crystal's structure and ground state.", "The crystal's relaxation moved far from the starting structure.", "The crystal lies 11 meV per atom above another structure of this formula, one built by analogy with a form of Al₂VCl₈, in space group C2/c."]}, "run_times": {"this_property": ["Our DFT code, r²SCAN+rVV10 single point with density of states (11 atoms, 4×4×4 k-mesh, 576-point k-mesh for the density of states): 24 s on 16 vCPUs (Intel Xeon)."]}}